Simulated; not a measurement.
{"formula": "Y2Ru5GeB2", "space_group": "P4/mbm", "property": "Mössbauer parameters", "of": {"nucleus": "99Ru"}, "method": {"name": "r²SCAN", "program": "dft", "known_error": "In our tests its isomer shifts missed 11 measured ones by 0.06 mm/s on average, of a range of 1.9."}, "notes": ["The parameters are for atoms at rest. Velocities are for the γ ray of 89.4 keV. The coupling is eQVzz, for the excited level's tabulated quadrupole moment Q of +231 mb (Stone, IAEA, INDC(NDS)-0833, 2021). A site's number counts its element's sites in the structure's order.", "The isomer shift is against Ru metal, from the density at the nucleus by a straight line that is fitted to the measured shifts of 11 sites. Four of those are complex ions, which we calculated in salts of our own choice. We haven't compared this nucleus's calculated couplings with measured ones."], "values": {"sites": {"Ru1": {"isomer_shift_mm_per_s": -0.16, "quadrupole_coupling_mm_per_s": 0.62, "Vzz_1e21_V_per_m2": 7.98, "asymmetry": 0.67, "Vzz_axis": "at right angles to c"}, "Ru2": {"isomer_shift_mm_per_s": -0.37, "quadrupole_coupling_mm_per_s": -0.17, "Vzz_1e21_V_per_m2": -2.25, "asymmetry": 0.72, "Vzz_axis": "at right angles to c"}}, "mean_isomer_shift_mm_per_s": -0.32}, "structure": {"cell": {"a": 9.51, "c": 3.083}, "sites": [["Y", "4g", 0.1758, 0.6758, 0], ["Ru", "2c", 0, 0.5, 0.5], ["Ru", "8j", 0.0687, 0.2156, 0.5], ["Ge", "2a", 0, 0, 0], ["B", "4g", 0.3776, 0.8776, 0]], "relaxed_in": "r²SCAN", "starting_structure": "a calculated one from the Alexandria database"}, "ground_state": {"method": "r²SCAN", "program": "dft", "energy_above_hull_meV_per_atom": 42, "magnetic_order": "none"}, "notes_on_the_results": {"notes": ["By Löwdin's projections, Ru1's d orbitals hold 7.29 electrons, and dxy + dx²−y² − (dxz + dyz)/2 − dz² is −0.40, with z along the axis of Vzz; Ru2's d orbitals hold 7.39 electrons, and dxy + dx²−y² − (dxz + dyz)/2 − dz² is +0.20, with z along the axis of Vzz. These counts move charge from anions to cations, so they compare only between sites with like neighbours, and to about 0.03 electron. A positive imbalance makes Vzz more positive, but uneven p orbitals, which aren't counted, often outweigh it."]}, "run_times": {"this_property": ["r²SCAN single point with electric field gradients, 2 runs (20 atoms): 12 s (650 k-points) and 19 s (324 k-points) on 16 vCPUs.", "r²SCAN single point (20 atoms, 324 k-points): 23 s on 16 vCPUs (Intel Xeon).", "Together these used 14 vCPU-minutes."]}}